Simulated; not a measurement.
{"formula": "InZrI6", "space_group": "C2", "property": "refractive index and optical absorption", "method": {"name": "r²SCAN+rVV10 by independent particles, moved to HSE06's gap, without excitons, local fields, phonons or spin–orbit coupling", "program": "dft", "known_error": "In our test on PbTe, whose gap spin–orbit coupling nearly closes, this method falsely made it a solar cell of 28% efficiency."}, "notes": ["In a magnet one shift for all transitions is crude, and those within an ion's own shell, which colour many such crystals, are missing. Local fields would lower the index and the absorption most for light polarised perpendicular to its layers. In our tests on four layered semiconductors, that index less the one within the layers was 0.2 to 0.6 too high, so a large birefringence may be half the real one, and a small one many times too small or of the wrong sign. If p, d or f levels of I form a band edge, spin–orbit coupling mixes them, which can brighten a weak or forbidden transition, though not one that parity forbids.", "Spin–orbit coupling, which is left out, may change the gap and this spectrum.", "The onsets share the error of HSE06's gap. We have no test on such magnets, and in our tests on 44 magnetic insulators of 3d metals HSE06 missed the measured gap by 0.7 eV on average.", "The remaining notes are on the crystal's structure and ground state.", "With spin–orbit coupling a gap in r²SCAN+rVV10 is usually too narrow, so it needn't be nearer the real one than the gap without.", "r²SCAN+rVV10 can choose the wrong magnetic order, or give one to a crystal that really has none."], "caution": "Some of these results are doubtful; see the notes after them.", "structure": {"cell": {"a": 7.4, "b": 12.804, "c": 7.215, "beta": 109.98}, "sites": [["In", "2a", 0, 0, 0], ["Zr", "2a", 0, 0.6667, 0], ["I", "4c", 0.237, 0.8263, 0.2491], ["I", "4c", 0.2424, 0.5092, 0.2469], ["I", "4c", 0.2365, 0.666, 0.7564]], "relaxed_in": "r²SCAN+rVV10", "starting_structure": "a calculated one from the Open Quantum Materials Database"}, "values": {"refractive_index_at_long_wavelengths": 2.97, "electronic_permittivity": 8.83, "refractive_index_at_589_nm": 2.54, "refractive_index_at_589_nm_by_polarisation": {"at 4° from a": 2.46, "along b": 2.53, "nearly perpendicular to the ab plane": 2.65}, "birefringence_at_long_wavelengths": 0.563, "birefringence_at_589_nm": 0.194, "abbe_number": null, "onset_of_direct_absorption_at_1_per_μm_eV": 0.62, "onset_above_band_gap_eV": 0.22, "onset_of_direct_absorption_at_10_per_μm_eV": 0.63, "direct_absorption_at_589_nm_per_μm": 6.2, "efficiency_of_an_ideal_solar_cell_0.5_μm_thick_by_direct_absorption_percent": 5.6}, "ground_state": {"method": "r²SCAN+rVV10", "program": "dft", "energy_above_hull_meV_per_atom": 27, "magnetic_order": "antiferromagnetic"}, "notes_on_the_results": {"notes": ["Spin–orbit coupling takes much of r²SCAN+rVV10's gap, so this spectrum, which lacks it, may be far from the real one.", "Every transition is moved up by 0.30 eV, which makes the least direct gap 0.62 eV, as in HSE06. The band gap in HSE06 is 0.39 eV, and without phonons nothing is absorbed between the two.", "The transition across r²SCAN+rVV10's least direct gap is weak: its Kane energy 2|p|²/m is 0.02 eV, as a mean over polarisations. No transition at that point up to 3.0 eV higher has a mean Kane energy of 1 eV. But absorption is strong just above that gap, so the transition across the least direct gap doesn't describe the edge.", "Up to 8 eV, the mean ε₂, smoothed by 0.1 eV, has peaks of 13 at 1.3 eV, 4.4 at 3.2 eV, 4.2 at 4.4 eV and 8.2 at 6.2 eV.", "Light of 589 nm lies above the direct gap, so the index there is the real part of a complex one, which we haven't tested and which can change fast with the wavelength. The mean index rises by 0.3750 from 656 to 486 nm, for an Abbe number of 4.1, which doesn't count, since the crystal absorbs at or near those wavelengths.", "Sunlight (AM1.5G) offers 67.0 mA/cm² above the band gap of 0.39 eV, of which a film 500 nm thick on a mirror, with no reflection at its front, absorbs 43.1 by direct transitions. With only the radiative loss of a perfect absorber with that gap, a film's efficiency would be 5.6%.", "Where absorption is strong near so narrow a direct gap, a small error in that gap changes the index greatly, even at long wavelengths. So the index, the permittivity and any birefringence may be far off.", "The remaining notes are on the crystal's structure and ground state.", "In r²SCAN+rVV10, a gap as narrow as this crystal's is often half the real one, or less."]}, "run_times": {"this_property": ["HSE06 single point with band energies, 2 runs (16 atoms, 12 k-points, spin-polarised): 3.1 min (bands at 7 k-points) and 5.7 min (bands at 11 k-points) on 16 vCPUs (Intel Xeon).", "r²SCAN+rVV10 single point with independent-particle optics (16 atoms, 144 k-points, 244 bands, k·p interpolation between the k-points, spin-polarised): 6.3 min on 16 vCPUs (Intel Xeon).", "r²SCAN+rVV10 single point with independent-particle optics (16 atoms, 144 k-points, 1 k-point for the optics, 33 empty bands, spin-polarised): 3.0 min on 16 vCPUs (Intel Xeon).", "Together these used 4.8 vCPU-hours."]}}